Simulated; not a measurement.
{"formula": "KAuSe", "space_group": "Cmcm", "property": "point defect", "of": {"defect": "interstitial H"}, "method": {"name": "HSE06 supercell at one k-point, with the atoms held where r²SCAN+rVV10 left them after a search in PBEsol, and corrected for its size", "program": "VASP 6.6.1, with our DFT code for the band gap and the permittivities, and pydefect 0.10.1 for the correction", "known_error": "Hydrogen's levels were 0.09 eV from measured ones on average in eight semiconductors; it binds localised holes less deeply than our study in r²SCAN, by up to 2 eV in the widest gaps."}, "notes": ["Charges from +1 to −1 were calculated, in a supercell of 48 atoms whose images lie 12.3 Å apart. There, at one mean-value k-point, away from Γ, VASP relaxed eleven defect structures with PBEsol, and then, with r²SCAN+rVV10, the best at each charge that the defect held. A relaxation stops, often at its first step in the second functional, once it is predicted to gain under 4 meV more in the first or 8 meV in the second, and that gain is counted. One that runs out of steps may have up to 50 meV left. The size correction (after Kumagai and Oba) uses a static permittivity of 5.5 to 10.7 by axis.", "Only its likeliest places were calculated, so a lower one may have been missed. Only the nearest neighbours are listed, so longer bonds may be left out.", "The remaining notes are on the crystal's structure and ground state.", "The gap in r²SCAN+rVV10 is typically 20 to 30% too narrow, by our tests.", "With spin–orbit coupling a gap in r²SCAN+rVV10 is usually too narrow, so it needn't be nearer the real one than the gap without."], "caution": "Some of these results are doubtful; see the notes after them.", "structure": {"cell": {"a": 6.413, "b": 8.099, "c": 6.593}, "sites": [["K", "4c", 0, 0.3641, 0.25], ["Au", "4a", 0, 0, 0], ["Se", "4c", 0, 0.7785, 0.25]], "relaxed_in": "r²SCAN+rVV10", "starting_structure": "a measured one from the Crystallography Open Database"}, "values": {"host_band_gap_eV": 2.74, "stable_charges": [1, -1], "further_charges_may_be_stable": true, "transition_levels": [{"charges": "+1/-1", "above_valence_band_eV": 1.33, "below_conduction_band_eV": 1.41}]}, "ground_state": {"method": "r²SCAN+rVV10", "program": "our DFT code", "energy_above_hull_meV_per_atom": 0, "magnetic_order": "none"}, "notes_on_the_results": {"notes": ["VASP then ran HSE06 on four of the defect's structures and on the perfect cell, with the atoms held. Those are the states that were stable in r²SCAN or might become so, and the hybrid hasn't tested any other charge. The valence-band top is the perfect cell's highest level, moved by r²SCAN's step from its k-point to the true top, and the gap of 2.7 eV is HSE06's by our DFT code. These values leave out spin–orbit coupling, which narrows the ground state's gap by 0.12 eV.", "As the Fermi level rises through the gap, the defect's charge goes from +1 to −1. (+1/−1) lies 1.33 eV above the valence-band top and 1.41 eV below the conduction-band bottom. It takes more than one electron at once, but there the charge 0 lies 0.06 eV higher, so near that a negative U isn't shown.", "Counting from the valence-band top, the study from r²SCAN+rVV10's energies, in the same gap, has (+1/0) unsettled at 1.03 eV; (0/−1) at 1.38 eV. That study's energy at a charge of 0 isn't plain r²SCAN's, whose self-interaction tends to spread a carrier. The trapped hole's energy is taken from its orbital, as calculated in the same structure without that carrier.", "At a charge of +1, it has 1 Se at 1.57 Å. At a charge of −1, it has 1 Au at 1.61 Å and 1 K at 2.40 Å, and one Au atom has moved 1.3 Å off its site.", "With self-interaction taken out, the study in r²SCAN traps a hole 1.38 eV from the valence-band top, at a charge of 0. Methods can differ by half an eV or more on such a carrier, even on one structure.", "At a charge of −1 at least one starting structure didn't settle, or rearranged the whole cell, and is left out.", "HSE06 often makes so wide a gap too narrow, by a few tenths of an eV or, in the widest, by over 2 eV, so levels may lie further from one edge or both than is given, and one just inside the true gap may be missed."]}, "run_times": {"this_property": ["Our DFT code, r²SCAN single point, 2 runs (6 atoms): 7 s (60 k-points) and 9 s (216 k-points) on 4 vCPUs (AMD EPYC).", "Our DFT code, r²SCAN single point with band energies, 3 runs (6 atoms, 60 k-points): from 7 s (bands at 16 k-points) to 11 s (bands at 76 k-points) on 4 vCPUs (AMD EPYC), summing to 26 s.", "Our DFT code, HSE06 single point with band energies (6 atoms, 64 k-points, bands at 3 k-points): 45 s on 16 vCPUs (AMD EPYC).", "Our DFT code, r²SCAN single point with band energies (6 atoms, 180 k-points, bands at 4 k-points): 11 s on 4 vCPUs (AMD EPYC).", "Our DFT code, r²SCAN DFPT Γ-point phonons, permittivity and Born charges with their ground state (6 atoms, 108 k-points, further k-points of its own for the field's response): 31 s on 16 vCPUs (AMD EPYC).", "pydefect, finite-size charge corrections, 17 runs: 2 to 4 s each on 4 vCPUs, summing to 42 s.", "Its runs, timed or not, include those on the perfect crystal, and the semilocal search for the defect's structures."]}}